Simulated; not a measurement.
{"formula": "PdSb", "space_group": "P6_3/mmc", "property": "plasma frequency and Fermi velocity", "method": {"name": "r²SCAN", "program": "The DFT code and BoltzTraP2 26.3.1", "known_error": "In our tests on 28 metals, its plasma frequencies missed the measured ones by 13% in the median and were mostly too high, most of all in the magnets Fe and FeSn, at 1.7 and 2.6 times the measured."}, "notes": ["BoltzTraP2 interpolated the bands from 210 irreducible k-points. The sums over the Fermi surface are at 300 K, without spin–orbit coupling. The plasma frequency is Drude's, unscreened. All electrons are taken to have one mean free path λ, which isn't calculated. Correlations that make electrons heavier are left out."], "structure": {"cell": {"a": 4.11, "c": 5.641}, "sites": [["Pd", "2a", 0, 0, 0], ["Sb", "2c", "1/3", "2/3", 0.25]], "relaxed_in": "r²SCAN", "starting_structure": "a measured one from the Crystallography Open Database"}, "values": {"plasma_frequency_eV": 6.96, "rms_fermi_velocity_1e5_m_per_s": 9.72, "resistivity_times_mean_free_path_1e-16_ohm_m2": 10.4, "lowest_plasma_frequency_eV": 6.89, "highest_plasma_frequency_eV": 7.08, "resistivity_times_mean_free_path_along_best_axis_1e-16_ohm_m2": 10.3, "resistivity_times_mean_free_path_along_worst_axis_1e-16_ohm_m2": 10.4}, "ground_state": {"method": "r²SCAN", "program": "dft", "energy_above_hull_meV_per_atom": 0, "magnetic_order": "none"}, "notes_on_the_results": {"notes": ["The plasma frequency is 6.89 eV in the ab plane and 7.08 along c, with a root mean square of 6.96.", "The resistivity times λ is 10.4 × 10⁻¹⁶ Ω m² in the ab plane and 10.3 along c, with a harmonic mean of 10.4."]}, "run_times": {"this_property": ["r²SCAN single point with band energies, 3 runs (4 atoms, 700 k-points): from 4 s (bands at 80 k-points) to 16 s (bands at 210 k-points) on 4 vCPUs, summing to 28 s.", "BoltzTraP2, band interpolation and Boltzmann transport, 2 runs (4 atoms, 5 bands): 8 s (80 irreducible k-points) and 12 s (210 irreducible k-points) on 4 vCPUs (Intel Xeon).", "Together these used 3.2 vCPU-minutes."]}}